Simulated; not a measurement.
{"formula": "KCaCuCl4", "space_group": "P2_1/m", "property": "band gap", "method": {"name": "HSE06, without phonons or spin–orbit coupling, but for the values that name the coupling", "program": "dft"}, "notes": ["Coordinates of k are in the reciprocal axes of the conventional cell.", "The remaining notes are on the crystal's structure and ground state.", "r²SCAN binds monovalent Cu in halides too weakly against divalent Cu and the metal, by 0.3 to 0.5 eV for each Cu atom in our tests against measurement. So it makes the real CuCl, CuBr and CuI unstable, and halides with less Cu too stable."], "values": {"band_gap_eV": 4.48, "gap_type": "indirect", "valence_top_at": "zone-boundary point k = (0.5, 0, 0)", "conduction_bottom_at": "Γ", "least_direct_gap_eV": 4.57, "least_direct_gap_at": "Γ", "band_gap_with_spin_orbit_eV": 4.47}, "structure": {"cell": {"a": 6.379, "b": 6.727, "c": 8.389, "beta": 108.98}, "sites": [["K", "2e", 0.2306, 0.25, 0.053], ["Ca", "2e", 0.2276, 0.25, 0.5562], ["Cu", "2e", 0.7657, 0.25, 0.6789], ["Cl", "2e", 0.5435, 0.25, 0.4056], ["Cl", "2e", 0.5733, 0.25, 0.861], ["Cl", "4f", 0.0198, 0.5077, 0.7175]], "relaxed_in": "r²SCAN+rVV10", "starting_structure": "a calculated one from the Alexandria database"}, "ground_state": {"method": "r²SCAN+rVV10", "program": "dft", "energy_above_hull_meV_per_atom": 44, "band_gap_eV": 3.15, "magnetic_order": "none"}, "notes_on_the_results": {"notes": ["The gap with spin–orbit coupling is HSE06's, less the 0.01 eV that the coupling takes from the gap in r²SCAN on this structure."], "on_the_method": {"known_error": "In our tests on ten ionic halides to which it gave 4 to 6 eV, HSE06 was 1.1 to 2.6 eV narrower than the measured band gap."}}, "run_times": {"this_property": ["HSE06 single point with band energies (14 atoms, 20 k-points, bands at 6 k-points): 30 s on 16 vCPUs (Intel Xeon).", "r²SCAN single point (14 atoms, 30 k-points): 12 s on 4 vCPUs (Intel Xeon).", "r²SCAN single point (14 atoms, 120 k-points): 14 s on 16 vCPUs (Intel Xeon).", "r²SCAN single point with band energies (14 atoms, 30 k-points, bands at 86 k-points): 14 s on 16 vCPUs (Intel Xeon).", "r²SCAN single point with band energies (14 atoms, 30 k-points, bands at 27 k-points): 20 s on 4 vCPUs (Intel Xeon).", "r²SCAN+SOC single point with band energies (14 atoms, 30 k-points, with a search for the band edges over many further k-points): 20 s on 16 vCPUs (Intel Xeon).", "Together these used 23 vCPU-minutes.", "Of these, the runs added for a study of the band edges with spin–orbit coupling (methods run: r²SCAN, r²SCAN+SOC) used 15 vCPU-minutes.", "A calculation may also rest on runs that weren't added for it."]}}